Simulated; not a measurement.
{"formula": "Sr3CaCoO6", "space_group": "R-3c", "property": "electronic permittivity and Born charges", "method": {"name": "HSE06 perturbation theory, with the ions held, on the structure from r²SCAN+U (U = 2.3 eV on Co), in its magnetic order and averaged over that order's domains", "program": "dft", "known_error": "In our tests of HSE06 on 15 magnetic insulators, beside four in which it gave no value or didn't finish, the electronic permittivity was typically 6% from the measured one, and no crystal's mean error was much over 10%, except in two compounds of Eu, whose values were 20 and 51% too high."}, "notes": ["The indices and the reflectance, at normal incidence, hold well below the gap and above the vibrations, and the polarisability is by Clausius and Mossotti's relation. A single permittivity is a mean over directions, and the single index and the reflectance follow from the mean electronic permittivity. The principal indices are listed lowest first, and the birefringence is their spread.", "Tensors have x along a and y in the plane of a and b, and a Born tensor is that of the atom at its site's listed position, with a row for each direction of the field.", "The structure's stability wasn't tested in HSE06.", "The remaining notes are on the crystal's structure and ground state.", "In our tests on oxides, the gap in r²SCAN with a U missed measured ones by 0.5 eV on average, and was about as often too wide as too narrow.", "r²SCAN+U can choose the wrong magnetic order, or give one to a crystal that really has none."], "caution": "The crystal's structure or ground state is in some doubt; see the notes after the results.", "structure": {"cell": {"a": 9.596, "c": 11.311}, "sites": [["Sr", "18e", 0.3661, 0, 0.25], ["Ca", "6a", 0, 0, 0.25], ["Co", "6b", 0, 0, 0], ["O", "36f", 0.0219, 0.1734, 0.3991]], "relaxed_in": "r²SCAN+U (U = 2.3 eV on Co)", "starting_structure": "a guess, made by putting other elements into another crystal's structure, and relaxing or resizing it with learned potentials"}, "values": {"electronic_permittivity": 4.34, "refractive_index": 2.08, "principal_refractive_indices": [2.066, 2.066, 2.119], "birefringence": 0.053, "reflectance_below_the_gap": 0.124, "electronic_polarisability_Å3_per_formula_unit": 18.9, "electronic_permittivity_tensor": [[4.27, 0, 0], [0, 4.27, 0], [0, 0, 4.49]], "born_charges_e": [{"site": "Sr", "mean": 2.62, "tensor": [[2.56, 0, 0], [0, 3.01, 0.57], [0, 0.48, 2.28]]}, {"site": "Ca", "mean": 2.22, "tensor": [[1.41, 0, 0], [0, 1.41, 0], [0, 0, 3.84]]}, {"site": "Co", "mean": 2.79, "tensor": [[2.71, 0.03, 0], [-0.03, 2.71, 0], [0, 0, 2.94]]}, {"site": "O", "mean": -2.14, "tensor": [[-1.75, 0.47, -0.31], [0.32, -2.4, 0.67], [-0.32, 0.68, -2.27]]}]}, "ground_state": {"method": "r²SCAN+U", "program": "dft", "energy_above_hull_meV_per_atom": 0, "magnetic_order": "ferromagnetic", "kind_of_order_is_decided_in_this_method": false}, "notes_on_the_results": {"notes": ["The remaining notes are on the crystal's structure and ground state.", "The magnetic order is undecided, since the lowest states are too close to rank with confidence.", "The gap depends on the order: in r²SCAN+U and on the same k-points, another state, with opposed spins and no net moment, has a gap that is 0.11 eV wider."]}, "run_times": {"this_property": ["HSE06 single point (22 atoms, 16 k-points, spin-polarised): 18 min on 16 vCPUs (Intel Xeon).", "HSE06 DFPT permittivity and Born charges with their ground state (22 atoms, 16 k-points, further k-points of its own for the field's response, spin-polarised): 14 min on 32 vCPUs (Intel Xeon).", "Together these used 13 vCPU-hours."]}}